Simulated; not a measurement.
{"property": "core-level binding energies and their shifts (XPS)", "surface": "bare Rh(111)", "species": "HCOOH (formic acid), adsorbed whole. 1 of its O is bonded to 1 Rh of the surface.", "structure_from": "r²SCAN+rVV10 in our DFT code relaxed it, after a search with a learned potential. It's the lowest structure found in which the adsorbate stays whole, but the search also met a lower product of a reaction. In that functional it lies at -0.92 eV from the clean slab and the free adsorbate.", "series": ["Core levels after adsorption of the carboxylic acids, RCOOH, on bare Rh(111), changing the group R", "Core levels after adsorption of HCOOH on the close-packed faces of bare metals, changing the metal"], "slab": "The slab was cut from the bulk crystal, with 4 atomic layers. The lowest 2 are held at the bulk's places. Here its cell has 64 Rh, 2 O, C and 2 H in all, on 0.99 nm², which makes 1.01 of the added species per nm².", "definition": "A binding energy is the energy that takes one electron out of that atom's core shell, with the other electrons relaxed and the nuclei held, as in the main line of an X-ray photoelectron spectrum (XPS). It counts from the Fermi level. For a shift from a gas, the clean face's work function is added. A shift is this line less the other, so that a positive one is a higher binding energy. Its initial-state part is the change in the depth of the shell's Kohn–Sham level without a hole, and its final-state part is the rest, which is negative where the hole is better screened. Satellites, multiplets and vibrations are left out.", "method": "Plane-wave PAW DFT in VASP 6.6.1, in r²SCAN, RPBE and PBEsol, all on that one structure, with a cutoff of 450 eV, real-space projectors, Gaussian smearing of 0.15 eV, a Γ-centred 3×3 mesh, and the Coulomb kernel cut off across the vacuum. The PAW files are Rh, O, C and H. Each energy is the difference of two self-consistent total energies, with and without the hole (ΔSCF). The hole is spherical and has no spin, and the rest of the core is frozen. The runs have no spin. The electron goes to the Fermi level. Our own classical correction, for a charge and its mirror image with the calculated dipole, takes out the repulsion of the hole's periodic images. Charges are Bader's, from critic2, and count the hole's own. They're only a rough guide to a shift, since a hole makes its atom's basin swell, and the border between two atoms of one element moves easily. So a species' gain of Bader electrons overstates what the hole draws from the slab, most of all where its atom is bonded to the surface. A bond here is a distance within about 0.4 Å of the sum of two covalent radii.", "scale": "The calculation gives only differences, so each functional is made to match one measured line of each element, which no shift depends on: O 1s at 539.9 eV in H2O gas (as given by Ozaki et al., 2016); C 1s at 290.84 eV in CH4 gas (as given by Wang and Chong, 2025); Rh 3d5/2 at 307.2 eV from the Fermi level in rhodium (as given by the X-Ray Data Booklet).", "known_errors": "Our lab check was on faces of metals, clean and with atoms or small molecules. r²SCAN missed 19 measured shifts of the substrate's own top atoms by 0.07 eV on average, or 20% of their mean size (RPBE by 0.06 eV and PBEsol by 0.06 eV), and by 0.1 at most, and had the right sign in 15 of the 15 of 0.2 eV or more. It missed 34 binding energies by 0.20 eV on average, or 0.05% (RPBE by 0.26 eV and PBEsol by 0.27 eV), and by 0.7 at most. In a change of those from one species or surface to another it missed by 0.29 eV, or 23% of the changes' mean size. That met our own marks. On the molecules by which we chose the PAW files, r²SCAN's shifts differed on average from those of all-electron PySCF, whose whole core relaxes, by 0.03 eV for O (2%; 8 molecules; 0.05 eV in the final-state part alone) and 0.05 eV for C (1%; 10 molecules; 0.03 eV in the final-state part alone). No all-electron calculation has tested the frozen core of Rh. In tests on Al, Cu or Ru, a line moved by 0.02 eV on average and 0.07 at most with the holes twice as far apart, at the same coverage (6 holes, in PBEsol); by 0.01 eV on average and 0.02 at most with a finer k-mesh (6 holes, in PBEsol); by 0.04 eV on average and 0.14 at most with a cutoff of 600 eV and exact projectors (6 holes, in r²SCAN). At the top of a tall species the holes' distance moved one by 0.11 eV. No thicker slab of a metal was tested. No shift of a surface species from a free molecule was checked against measurements, and such a one also has the error of the face's vacuum level. The lines are for this coverage, and include the field of the species in the other cells. In three PBEsol tests outside metals, a quarter of the coverage moved a line by 0.14 to 0.37 eV, or 14 to 27% of the species' change to the vacuum level. A line also depends on its structure: bonds 0.02 Å shorter moved one molecule's Hf 4f by 0.22 eV.", "substrate": {"about": "Its own lines are of a hole in a supercell of 64 atoms of the bulk crystal, at the slab's calculated lattice. The scales' crystals have lattices of their own, so even a pure metal's line can differ a little from the one that sets its scale.", "binding_energy_eV": {"Rh 3d5/2": {"r²SCAN": 307.22, "RPBE": 307.22, "PBEsol": 307.22}}, "clean_face's_work_function_eV": {"r²SCAN": 5.14, "RPBE": 4.97, "PBEsol": 5.29}, "work_function_with_the_species_in_r²SCAN_eV": 4.5}, "lines": [{"line": "O 1s", "atom": "O1", "which_is": "O in HCOOH, bonded to C, and to Rh of the surface", "atoms_like_it_with_itself": 1, "bond_lengths_ang": {"C": [1.23], "surface Rh": [2.13]}, "height_over_the_clean_face's_outermost_heavy_atom_ang": 2.2, "binding_energy_eV": {"r²SCAN": 532.28, "RPBE": 532.15, "PBEsol": 532.23}, "shifts": [{"from": "free HCOOH's O bonded to C", "eV": {"r²SCAN": -1.46, "RPBE": -1.67, "PBEsol": -1.44}, "initial-state_part_in_r²SCAN_eV": 1.95, "final-state_part_in_r²SCAN_eV": -3.41}], "in_r²SCAN": {"bader_charge_without_and_with_the_hole_e": [-1.16, -0.73], "species'_gain_of_bader_electrons_with_the_hole": 0.62, "correction_for_the_hole's_images_already_included_eV": -0.01}}, {"line": "C 1s", "atom": "C2", "which_is": "C in HCOOH, bonded to H and 2 O", "atoms_like_it_with_itself": 1, "bond_lengths_ang": {"H": [1.09], "O": [1.23, 1.3]}, "height_over_the_clean_face's_outermost_heavy_atom_ang": 3.1, "binding_energy_eV": {"r²SCAN": 287.52, "RPBE": 287.29, "PBEsol": 287.35}, "shifts": [{"from": "free HCOOH's C bonded to H and 2 O", "eV": {"r²SCAN": -3.07, "RPBE": -3.18, "PBEsol": -2.95}, "initial-state_part_in_r²SCAN_eV": 1.34, "final-state_part_in_r²SCAN_eV": -4.41}], "in_r²SCAN": {"bader_charge_without_and_with_the_hole_e": [1.61, 0.38], "species'_gain_of_bader_electrons_with_the_hole": 0.91, "correction_for_the_hole's_images_already_included_eV": -0.01}}, {"line": "O 1s", "atom": "O3", "which_is": "O in HCOOH, bonded to H and C", "atoms_like_it_with_itself": 1, "bond_lengths_ang": {"H": [1.01], "C": [1.3]}, "height_over_the_clean_face's_outermost_heavy_atom_ang": 3.0, "binding_energy_eV": {"r²SCAN": 533.25, "RPBE": 533.14, "PBEsol": 533.1}, "shifts": [{"from": "free HCOOH's O bonded to H and C", "eV": {"r²SCAN": -2.37, "RPBE": -2.54, "PBEsol": -2.38}, "initial-state_part_in_r²SCAN_eV": 1.01, "final-state_part_in_r²SCAN_eV": -3.38}], "in_r²SCAN": {"bader_charge_without_and_with_the_hole_e": [-1.21, -0.79], "species'_gain_of_bader_electrons_with_the_hole": 0.63, "correction_for_the_hole's_images_already_included_eV": -0.03}}, {"line": "Rh 3d5/2", "atom": "Rh4", "which_is": "surface Rh bonded to 9 Rh, and to O of the species", "atoms_like_it_with_itself": 1, "bond_lengths_ang": {"Rh": "2.70 to 2.72", "species O": [2.13]}, "height_over_the_clean_face's_outermost_heavy_atom_ang": 0.1, "binding_energy_eV": {"r²SCAN": 307.08, "RPBE": 307.04, "PBEsol": 307.06}, "shifts": [{"from": "the substrate's own line", "eV": {"r²SCAN": -0.14, "RPBE": -0.18, "PBEsol": -0.16}, "initial-state_part_in_r²SCAN_eV": -0.22, "final-state_part_in_r²SCAN_eV": 0.08}], "in_r²SCAN": {"bader_charge_without_and_with_the_hole_e": [0.13, 0.01], "correction_for_the_hole's_images_already_included_eV": 0.0}}], "agreement_of_the_functionals": {"shifts_whose_sign_they_agree_on": 4, "shifts_whose_sign_they_disagree_on": 0, "their_mean_span": "0.17 eV, or 9% of the shifts' mean size"}, "clean_face's_top_atoms'_binding_energies_in_r²SCAN_eV": ["Rh bonded to 9 Rh, 0.0 Å deep: 306.79", "Rh bonded to 12 Rh, 2.2 Å deep: 307.41"], "structure": {"about": "In Å, with z along the outward normal. The atoms with lines are numbered, and the rest of the species and the slab's nearest atoms follow.", "cell_ang": [[10.714, 0.0, 0.0], [-5.357, 9.279, 0.0], [0.0, 0.0, 21.0]], "atoms": ["O1 0.00 0.00 0.00", "C2 0.01 -0.85 0.89", "O3 0.03 -2.14 0.74", "Rh4 0.02 -0.27 -2.12", "H 0.04 -2.38 -0.24", "H 0.00 -0.54 1.94", "Rh 1.37 -2.61 -2.23", "Rh -1.34 -2.60 -2.23", "Rh -2.68 -0.27 -2.23", "Rh -1.33 2.07 -2.23", "Rh 2.72 -0.27 -2.23", "Rh 1.36 2.06 -2.23", "Rh 0.02 -1.81 -4.35", "Rh -1.31 0.50 -4.36", "Rh 1.35 0.50 -4.36", "Rh 0.02 -4.91 -2.22"]}, "run_times": ["the ground state of a slab in VASP, in PBEsol and then RPBE and then r²SCAN (69 atoms): 2,670 s on 16 vCPUs (AMD EPYC).", "a core hole of a slab in VASP, in PBEsol and then RPBE and then r²SCAN, 4 runs (69 atoms): 2,044 to 3,107 s each on 16 vCPUs (AMD EPYC)."]}